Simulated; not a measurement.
{"formula": "Sr5(BO3)3Br", "space_group": "C222_1", "property": "orbital make-up of the electronic states", "method": {"name": "r²SCAN, with Löwdin's projections of the states", "program": "our DFT code", "known_error": "In our tests on 61 crystals, our DFT code and VASP agreed within 0.05 eV on a centre and 1 point on a share nine times in ten, but another choice of orbitals often changes a share by 10 to 60% of itself, and typically moves a centre by 0.1 eV, or by 0.3 for an early metal's d and 0.7 for a metal's p."}, "notes": ["Our DFT code projects the states on free atoms' orbitals, made orthogonal by Löwdin's method, and our own script averages over energy, so counts and shares are approximate.", "A shell's centre is the mean energy of the middle 80% of its filled states, over all its element's atoms, and its marks are the means around their 10% and 90% points. Its count includes its share of the bonds, so a formally empty shell has one too.", "What a shell has below the lowest energy that is counted, as in the 2s bands of N, O and F, is left out, so its count can be short.", "Energies are from the valence-band top, and states are counted down to −12 eV. A shell may have gaps between its marks, so its centre is a mean and needn't be a level. Weight in a distant band can pull a mark far out, and the centre too.", "The shares of the highest filled and the lowest empty state are means over any states that are degenerate with them. Those within 0.3 eV can differ, since a flatter band nearby can outweigh that state.", "The empty d shell of Sr is projected on for the shares, and not for the counts.", "The d shell of Sr is wide enough to take in part of the neighbours' states, so its weight in the filled states can be too high.", "These states are calculated without spin–orbit coupling, which would split Br 4p.", "The remaining notes are on the crystal's structure and ground state.", "The gap in r²SCAN is typically 20 to 30% too narrow, by our tests."], "caution": "Some of these results are doubtful; see the notes after them.", "values": {"filled_shells": {"B 2p": {"electrons_per_atom": 1.0, "centre_eV": -3.99, "lower_mark_eV": -4.6, "upper_mark_eV": -3.3}, "O 2p": {"electrons_per_atom": 5.1, "centre_eV": -2.34, "lower_mark_eV": -4.9, "upper_mark_eV": -0.6}, "Br 4p": {"electrons_per_atom": 5.7, "centre_eV": -2.2, "lower_mark_eV": -3.1, "upper_mark_eV": -1.1}}, "shares_within_0.3_eV_of_the_valence_band_top_percent": {"O 2p": 94, "Sr 4d": 3, "Br 4p": 1, "the rest": 2}, "shares_within_0.3_eV_of_the_conduction_band_bottom_percent": {"Sr 4d": 18, "O 2p": 2, "Br 4p": 1, "the rest": 79}, "shares_of_the_highest_filled_state_percent": {"O 2p": 94, "Br 4p": 4, "Sr 4d": 2, "the rest": 1}, "shares_of_the_lowest_empty_state_percent": {"Sr 4d": 15, "O 2p": 1, "the rest": 84}}, "structure": {"cell": {"a": 10.052, "b": 14.142, "c": 7.584}, "sites": [["Sr", "4a", 0.2423, 0, 0], ["Sr", "4b", 0, 0.3631, 0.25], ["Sr", "4b", 0, 0.6355, 0.25], ["Sr", "8c", 0.1375, 0.1305, 0.4282], ["B", "4a", 0.627, 0, 0], ["B", "8c", 0.1947, 0.2113, 0.0278], ["O", "4a", 0.4887, 0, 0], ["O", "8c", 0.1174, 0.1469, 0.1166], ["O", "8c", 0.1429, 0.2988, 0.986], ["O", "8c", 0.1738, 0.3112, 0.4856], ["O", "8c", 0.1918, 0.498, 0.8399], ["Br", "4b", 0, 0.9378, 0.25]], "relaxed_in": "r²SCAN", "starting_structure": "a calculated one from the Materials Project"}, "ground_state": {"method": "r²SCAN", "program": "our DFT code", "energy_above_hull_meV_per_atom": 10, "magnetic_order": "none"}, "notes_on_the_results": {"notes": ["The rest of the states lies in shells that aren't named, such as most elements' outer s, or in no orbital, as between the atoms. At the conduction-band bottom it is so large that the named shells are a poor description. Most metals' empty p shells aren't projected on, so their neighbours' counts and shares take in part of that weight."]}, "run_times": {"this_property": ["Our DFT code, r²SCAN single point with density of states, 2 runs (36 atoms, 36 k-points, 392-point k-mesh for the density of states): 1.8 to 2.1 min each on 16 vCPUs (AMD EPYC).", "Of these, the runs added for the analysis of the shells (methods run: r²SCAN) used 33 vCPU-minutes.", "Of these, the runs added for the analysis of the band edges (methods run: r²SCAN) used 29 vCPU-minutes.", "A calculation may also rest on runs that weren't added for it."]}}